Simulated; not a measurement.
{"formula": "Tl2HgUBr6", "space_group": "P1", "property": "electric field gradients and quadrupole couplings", "method": {"name": "r²SCAN+U (U = 1 eV on uranium)", "program": "dft", "known_error": "These runs use the DFT code's usual PAW data, as the ground state did."}, "notes": ["The gradients are for atoms at rest. Vzz is the tensor's principal value of largest size. A coupling is the size of eQVzz/h, for the isotope's tabulated quadrupole moment Q (Stone, IAEA, INDC(NDS)-0833, 2021). A site's number counts its element's sites in the structure's order.", "Spin–orbit coupling is left out, which can move the gradients at and beside Tl, Hg and U. In our tests it moved some heavy elements' by next to nothing, and Bi's in Bi₂Se₃ by over half.", "We haven't compared a gradient at Tl1, Tl2 and Hg with measurement, so the known error doesn't cover it.", "The gradients are those of the magnetic state, whose order, uneven filling of the orbitals or slight distortion can give a site a gradient or an asymmetry that the structure's symmetry forbids. Where it makes a site's atoms differ, the largest is given. An NQR line leaves out the hyperfine field of that order, which would split it.", "The remaining notes are on the crystal's structure and ground state.", "The ground state's moments on uranium are the spins alone, without the orbital moments that spin–orbit coupling brings. The real moments on uranium, and their order, may be quite different, or they may vanish.", "In our tests on UO₂, CeO₂ and CeF₃, the gap in r²SCAN+U was about 1 to 3 eV too narrow (against the measured gaps in Chen and Kaltsoyannis, J. Phys. Chem. C 126, 11426, 2022; Lukens et al., Chemical Science, 2023; and Itoh et al., Journal of Luminescence, 2009).", "With spin–orbit coupling a gap in r²SCAN+U is usually too narrow, so it needn't be nearer the real one than the gap without.", "r²SCAN+U can choose the wrong magnetic order, or give one to a crystal that really has none."], "caution": "The crystal's structure or ground state is in some doubt; see the notes after the results.", "structure": {"cell": {"a": 7.351, "b": 8.03, "c": 8.698, "alpha": 66.78, "beta": 65.7, "gamma": 68.49}, "sites": [["Tl", "1a", 0, 0, 0], ["Tl", "1a", 0.4204, 0.4198, 0.5898], ["Hg", "1a", 0.1807, 0.1389, 0.5351], ["U", "1a", 0.656, 0.6169, 0.0408], ["Br", "1a", 0.0566, 0.6614, 0.8497], ["Br", "1a", 0.2494, 0.6004, 0.235], ["Br", "1a", 0.5121, 0.9684, 0.831], ["Br", "1a", 0.6292, 0.7846, 0.2803], ["Br", "1a", 0.7005, 0.4232, 0.8174], ["Br", "1a", 0.8025, 0.2726, 0.2654]], "relaxed_in": "r²SCAN+U (U = 1 eV on uranium)", "starting_structure": "a calculated one from the Alexandria database"}, "values": {"sites": {"Tl1": {"Vzz_1e21_V_per_m2": 4.91, "asymmetry": 0.46}, "Tl2": {"Vzz_1e21_V_per_m2": -5.13, "asymmetry": 0.31}, "Hg": {"Vzz_1e21_V_per_m2": -2.36, "asymmetry": 0.47, "Vzz_axis": "at 63° to its shortest bond (to Tl)", "isotope": "201Hg", "quadrupole_coupling_size_MHz": 22.1, "highest_NQR_line_MHz": 11.4}, "U": {"Vzz_1e21_V_per_m2": null}, "Br1": {"Vzz_1e21_V_per_m2": -10.8, "asymmetry": 0.54, "isotope": "79Br", "quadrupole_coupling_size_MHz": 80.9, "highest_NQR_line_MHz": 42.4}, "Br2": {"Vzz_1e21_V_per_m2": -8.62, "asymmetry": 0.35, "isotope": "79Br", "quadrupole_coupling_size_MHz": 64.3, "highest_NQR_line_MHz": 32.8}, "Br3": {"Vzz_1e21_V_per_m2": 10.5, "asymmetry": 0.57, "isotope": "79Br", "quadrupole_coupling_size_MHz": 78.4, "highest_NQR_line_MHz": 41.3}, "Br4": {"Vzz_1e21_V_per_m2": -10.4, "asymmetry": 0.25, "isotope": "79Br", "quadrupole_coupling_size_MHz": 77.4, "highest_NQR_line_MHz": 39.1}, "Br5": {"Vzz_1e21_V_per_m2": 9.67, "asymmetry": 0.75, "isotope": "79Br", "quadrupole_coupling_size_MHz": 72.2, "highest_NQR_line_MHz": 39.3}, "Br6": {"Vzz_1e21_V_per_m2": -9.27, "asymmetry": 0.37, "isotope": "79Br", "quadrupole_coupling_size_MHz": 69.2, "highest_NQR_line_MHz": 35.4}}}, "ground_state": {"method": "r²SCAN+U", "program": "dft", "energy_above_hull_meV_per_atom": 69, "magnetic_order": "ferromagnetic", "kind_of_order_is_decided_in_this_method": false}, "notes_on_the_results": {"notes": ["In 10²¹ V/m², Vzz comes out as +4.14 (asymmetry 0.66) at U. That isn't given as a value, since the f shell may be partly filled, and this calculation can't be relied on for which of its orbitals are filled.", "The remaining notes are on the crystal's structure and ground state.", "The crystal's relaxation moved far from the starting structure.", "The crystal's relaxation began in space group R3 with 10 atoms in the primitive cell, and didn't keep that symmetry.", "The magnetic order is undecided, since the lowest states are too close to rank with confidence. The spins lie 7.4 Å or more apart and hardly couple, so they would be paramagnetic at all but the lowest temperatures.", "The gap depends on the order: in r²SCAN+U and on the same k-points, another state, with opposed spins and no net moment, has a gap that is 0.08 eV wider.", "The electrons with a U may settle in several states, and this is the lowest that a search found in this cell. An order of f orbitals can distort a crystal far more here than it really does."]}, "run_times": {"this_property": ["r²SCAN+U single point with electric field gradients (10 atoms, 100 k-points, spin-polarised): 4.6 min on 4 vCPUs (Intel Xeon)."]}}